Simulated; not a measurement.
{"formula": "Ca3YV4O12", "space_group": "Pm", "property": "relaxed structure and formation energy", "method": {"name": "r²SCAN+U (U = 1 eV on V)", "program": "dft", "known_error": "On oxides and halides with a U in our tests, it missed measured formation enthalpies by 0.03 eV per atom and volumes by 1% on average. Its competing phases and elements may have used any of our builds. Put on one zero, their energies agreed within 0.13 meV per atom in nine of ten, but about one magnetic run in fifty ended in another state."}, "notes": ["A learned potential took the relaxation's first steps, and DFT finished it. No distortion of lower symmetry was looked for, except any that an order of spins or orbitals brings, so the crystal may be unstable against one.", "The hull is built from a list of measured and predicted phases of these elements, in the same method. Most of those were relaxed by a learned potential and then loosely by DFT, which in a few left the potential's cell as it was.", "The energies of the metals with a U, and of O₂, F₂ and Cl₂, each have a shift that is fitted to measured formation enthalpies.", "The states at the Fermi level are averaged over about 0.1 eV.", "A label such as Ca1 counts that element's sites, in the structure's order.", "The formation energy is relative to fcc Ca, hcp Y (ferromagnetic in r²SCAN, unlike the real metal; the moments lower that metal by about 40 meV per Y atom), V's fitted energy and O₂'s fitted energy.", "Our list of phases has no other structure of this formula, so none was compared.", "r²SCAN+U can choose the wrong magnetic order, or give one to a crystal that really has none.", "A U can give moments to a compound with one d electron that really has none, as it does the metal SrVO₃, and VO₂, whose ions really pair."], "caution": "Some of these results are doubtful; see the notes after them.", "values": {"formation_energy_eV_per_atom": -3.036, "energy_above_hull_meV_per_atom": 1, "band_gap_eV": 0.0, "states_at_fermi_level_per_eV_per_atom": 0.09, "unenhanced_sommerfeld_coefficient_mJ_per_K2_per_mol_of_atoms": 0.22, "density_g_per_cm3": 4.63, "volume_Å3_per_atom": 10.85, "magnetic_order": "antiferromagnetic", "kind_of_order_is_decided_in_this_method": true, "net_moment_μB_per_formula_unit": 0.0, "dimensions_of_bonding": 3, "is_polar": true, "nearest_neighbours_Å": {"V–O": 1.85, "Y–O": 2.25, "Ca–O": 2.3}, "neighbours": {"Ca1, Ca2 and Ca3": "8 O at 2.30 to 2.70 Å [2 more O at 3.03 to 3.08 Å]", "Y": "8 O at 2.25 to 2.60 Å [2 more O at 3.10 to 3.16 Å]", "V1 and V2": "6 O at 1.85 to 2.01 Å [VO₆ octahedron, angles 86 to 92°]", "O1 and O2": "2 V at 1.94 Å (154° apart) and 2 Ca at 2.30 to 2.38 Å", "O3 and O4": "2 V at 1.97 to 1.99 Å (152 to 155° apart), 1 Y at 2.25 to 2.30 Å and 1 Ca at 2.31 to 2.41 Å", "O5 and O8": "2 V at 1.89 to 2.01 Å (150 to 156° apart), 2 Ca at 2.37 to 2.66 Å and 1 Y at 2.32 to 2.60 Å", "O6": "2 V at 1.85 and 1.98 Å (154° apart) and 3 Ca (1 at 2.36, 1 at 2.60 and 1 at 2.64 Å)", "O7": "2 V at 1.90 and 2.00 Å (153° apart), 2 Ca at 2.36 and 2.70 Å and 1 Y at 2.48 Å"}, "shortest_distances_of_other_pairs_Å": {"Y–V": 3.08, "Ca–V": 3.11, "Ca–Y": 3.66, "Ca–Ca": 3.7, "V–V": 3.73}, "lowest_mixture_of_other_formulas": [{"formula": "CaVO3", "space_group": "P2_1/c", "share_of_atoms": 0.5, "formation_energy_eV_per_atom": -2.946, "structure_is_from": "the Materials Project"}, {"formula": "CaYV2O6", "space_group": "P2_1", "share_of_atoms": 0.5, "formation_energy_eV_per_atom": -3.128, "structure_is_by_analogy": true}], "energy_above_that_mixture_meV_per_atom": 1}, "structure": {"cell": {"a": 5.288, "b": 7.635, "c": 5.374, "beta": 90.23}, "sites": [["Ca", "1a", 0, 0, 0], ["Ca", "1a", 0.485, 0, 0.497], ["Ca", "1b", 0.5034, 0.5, 0.5844], ["Y", "1b", 0.982, 0.5, 0.0937], ["V", "2c", 0.4904, 0.2476, 0.0382], ["V", "2c", 0.9955, 0.2477, 0.5413], ["O", "1a", 0.5699, 0, 0.0636], ["O", "1a", 0.9156, 0, 0.5639], ["O", "1b", 0.0715, 0.5, 0.5132], ["O", "1b", 0.4012, 0.5, 0.0203], ["O", "2c", 0.1939, 0.2146, 0.2545], ["O", "2c", 0.2948, 0.2109, 0.7566], ["O", "2c", 0.6998, 0.2949, 0.3189], ["O", "2c", 0.7973, 0.2959, 0.8299]], "relaxed_in": "r²SCAN+U (U = 1 eV on V)", "before_relaxation": {"source": "a guess, made by putting other elements into another crystal's structure, and relaxing or resizing it with learned potentials", "space_group": "Pm", "cell": {"a": 5.297, "b": 7.558, "c": 5.419, "beta": 91.02}, "sites": [["Ca", "1a", 0, 0, 0], ["Ca", "1a", 0.4785, 0, 0.4941], ["Ca", "1b", 0.5058, 0.5, 0.5902], ["Y", "1b", 0.9846, 0.5, 0.0978], ["V", "2c", 0.4912, 0.2473, 0.0409], ["V", "2c", 0.9948, 0.2475, 0.5447], ["O", "1a", 0.5636, 0, 0.0594], ["O", "1a", 0.9171, 0, 0.56], ["O", "1b", 0.0703, 0.5, 0.5187], ["O", "1b", 0.4033, 0.5, 0.0219], ["O", "2c", 0.1973, 0.2151, 0.2485], ["O", "2c", 0.2862, 0.2111, 0.751], ["O", "2c", 0.705, 0.2938, 0.3289], ["O", "2c", 0.7923, 0.2971, 0.8408]]}}, "notes_on_the_results": {"notes": ["Through its 8 O, Ca1 shares faces with 2 V, edges with 2 Ca, 2 Y and 4 V, and corners with 6 Ca and 2 V. Through its 8 O, Ca2 shares faces with 2 V, edges with 4 Ca and 4 V, and corners with 2 Ca, 4 Y and 2 V. Through its 8 O, Ca3 shares faces with 2 V, edges with 2 Ca, 2 Y and 4 V, and corners with 4 Ca, 2 Y and 2 V. Through its 8 O, Y shares faces with 2 V, edges with 4 Ca and 4 V, and corners with 6 Ca and 2 V. Through its 6 O, V1 shares faces with 2 Ca, edges with 2 Ca and 2 Y, and corners with 2 Ca and 6 V (V–O–V 150 to 156°). Through its 6 O, V2 shares faces with 1 Ca and 1 Y, edges with 4 Ca, and corners with 1 Ca, 1 Y and 6 V (V–O–V 150 to 156°).", "The relaxed crystal is itself among the listed phases, one built by analogy with a form of Ca₃YTi₄O₁₂.", "Against the structure on which the magnetic orders were first compared, the lowest one's relaxation strains the crystal by up to 1.4% and shifts atoms by up to 0.05 Å.", "Occupations of the d shells' natural orbitals, out of 1 for each spin, with U = 1 eV on V: V1, majority 0.95, 0.41, 0.34, 0.27, 0.25 and minority 0.30, 0.26, 0.18, 0.15, 0.13; V2, majority 0.95, 0.49, 0.33, 0.27, 0.23 and minority 0.29, 0.26, 0.17, 0.14, 0.12.", "The electrons with a U may settle in several states, and this is the lowest that a search found in this cell.", "The crystal comes out as a metal with its U, which suits insulators: a U favours moments, and an order of charges or orbitals that would open a gap can be missed."]}, "run_times": {"relaxation_and_ground_state": ["The learned potential PET-OMat, first guess at the structure, which DFT may not use (20 atoms): 15 s on 4 vCPUs (Intel Xeon).", "r²SCAN+U single point, 4 runs (20 atoms): from 22 s (24 k-points, spin-polarised, light settings) to 57 s (36 k-points, spin-polarised) on 4 vCPUs (AMD EPYC), summing to 2.6 min.", "r²SCAN+U single point, 39 runs (spin-polarised): from 24 s (20 atoms, 126 k-points, light settings) to 3.5 min (40 atoms, 72 k-points, light settings) on 16 vCPUs (AMD EPYC), summing to 45 min.", "r²SCAN+U search for the lowest filling of the orbitals, 2 runs (20 atoms, 12 k-points, spin-polarised, light settings): 45 s to 2.1 min each on 4 vCPUs (AMD EPYC).", "r²SCAN+U relaxation, 4 runs (spin-polarised): from 79 s (20 atoms, 200 k-points, 7 steps) to 5.0 min (40 atoms, 48 k-points, 8 steps) on 16 vCPUs (AMD EPYC), summing to 12 min.", "r²SCAN+U single point (20 atoms, 420 k-points, spin-polarised): 4.3 min on 16 vCPUs (AMD EPYC).", "r²SCAN+U single point (20 atoms, 24 k-points, spin-polarised, light settings): 47 s on 4 vCPUs (AMD EPYC).", "r²SCAN+U single point with band energies (20 atoms, 420 k-points, bands at 502 k-points, spin-polarised): 2.8 min on 16 vCPUs (AMD EPYC).", "Together these used 18 vCPU-hours."]}}